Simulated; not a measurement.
{"formula": "PbBiVO5", "space_group": "C2/m", "property": "band gap under pressure", "method": {"name": "r²SCAN, from cells of slightly less and more volume with the shape and atoms relaxed, at 0 K", "program": "dft", "known_error": "In our tests of r²SCAN on nine mostly stiff crystals without moments, the gap's dE/d ln V was on average 1.0 eV from the measured one and its dE/dP 7 meV per GPa, though a soft crystal's error per GPa can be many times that."}, "notes": ["The slopes leave out spin–orbit coupling, which can change them.", "The remaining notes are on the crystal's structure and ground state.", "A real form can lie above another if it is made at high pressure or temperature. DFT can also misrank two forms, as r²SCAN puts rutile above anatase, and hcp Co above bcc.", "With spin–orbit coupling a gap in r²SCAN is usually too narrow, so it needn't be nearer the real one than the gap without."], "caution": "Some of these results are doubtful; see the notes after them.", "values": {"gap_slope_with_pressure_meV_per_GPa": null, "gap_slope_with_log_volume_eV": null, "least_direct_gap_slope_with_log_volume_eV": null, "hydrostatic_bulk_modulus_GPa": 60.2}, "structure": {"cell": {"a": 13.316, "b": 5.561, "c": 7.119, "beta": 112.45}, "sites": [["Pb", "4i", 0.1586, 0, 0.1203], ["Bi", "4i", 0.4877, 0, 0.7473], ["V", "4i", 0.1638, 0, 0.6534], ["O", "4g", 0, 0.2645, 0], ["O", "4i", 0.092, 0, 0.3977], ["O", "4i", 0.3003, 0, 0.7069], ["O", "8j", 0.1367, 0.2484, 0.7708]], "relaxed_in": "r²SCAN", "starting_structure": "a calculated one from the Materials Project"}, "ground_state": {"method": "r²SCAN", "program": "dft", "energy_above_hull_meV_per_atom": 9, "band_gap_eV": 2.82, "band_gap_with_spin_orbit_eV": 2.66, "magnetic_order": "none"}, "notes_on_the_results": {"notes": ["With 2% less and more volume (steps of 0.02 in ln V), and the shape and atoms relaxed, the pressure changes by +1.25 and −1.16 GPa, which is a bulk modulus of 60.2 GPa. Each 1% of volume changes a by 0.14%, b by 0.25% and c by 0.44%, and the angles too.", "The r²SCAN gap changes by −4 meV when squeezed and by +15 meV when stretched. Those make no single slope. The squeezed side alone gives a dE/d ln V of 0.20 eV and the stretched side 0.74, and neither counts as a result.", "The least direct gap changes by −6 meV when squeezed and by +15 meV when stretched. Those make no single slope. The squeezed side alone gives a dE/d ln V of 0.31 eV and the stretched side 0.77, and neither counts as a result.", "Its elastic constants didn't settle whether the structure is mechanically stable, and these results are for it with its symmetry kept.", "The remaining notes are on the crystal's structure and ground state.", "The crystal lies 9 meV per atom above another structure of this formula, one from the Materials Project in space group P-1.", "Without spin–orbit coupling, a wide gap in r²SCAN of an oxide of Bi is typically within about 10% of the measured edge of absorption."]}, "run_times": {"this_property": ["r²SCAN relaxation in a fixed cell, 9 runs (16 atoms, 200 k-points): from 17 s (4 steps) to 38 s (7 steps) on 16 vCPUs (AMD EPYC), summing to 3.8 min.", "r²SCAN single point with band energies, 3 runs (16 atoms, 48 k-points, bands at 52 k-points): 8 to 9 s each on 16 vCPUs, summing to 26 s.", "Together these used 67 vCPU-minutes."]}}